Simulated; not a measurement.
{"formula": "SrTiO3", "space_group": "I4/mcm", "property": "point defect", "of": {"defect": "Nb on Ti's site"}, "method": {"name": "HSE06 supercell at one k-point, with the atoms held where r²SCAN left them after a search in PBEsol, and corrected for its size", "program": "VASP 6.6.1, with our DFT code for the band gap and the permittivities, and pydefect 0.10.1 for the correction", "known_error": "Twenty donors' levels were 0.13 eV from measured ones on average, but the eight deeper than 0.1 eV were 0.3 off and the worst 1.2."}, "notes": ["Only the nearest neighbours are listed, so longer bonds may be left out.", "A shallow level's depth isn't the hybrid's own, since the model takes its mass and permittivity from the study in r²SCAN. In such a compound of Ti, HSE06's gap may be too wide as well as too narrow, and the levels' depths err with it.", "The remaining notes are on the crystal's structure and ground state.", "The gap in r²SCAN is typically 20 to 30% too narrow, by our tests."], "caution": "Some of these results are doubtful; see the notes after them.", "structure": {"cell": {"a": 5.518, "c": 7.827}, "sites": [["Sr", "4b", 0, 0.5, 0.25], ["Ti", "4c", 0, 0, 0], ["O", "4a", 0, 0, 0.25], ["O", "8h", 0.2333, 0.7333, 0]], "relaxed_in": "r²SCAN", "starting_structure": "a calculated one from the Materials Project"}, "values": {"host_band_gap_eV": 3.39, "stable_charges": [1, 0], "further_charges_may_be_stable": true, "transition_levels": [{"charges": "+1/0", "above_valence_band_eV": 3.39, "below_conduction_band_eV": 0.0, "kind": "shallow donor"}]}, "ground_state": {"method": "r²SCAN", "program": "our DFT code", "energy_above_hull_meV_per_atom": 0, "magnetic_order": "none"}, "notes_on_the_results": {"notes": ["By its imaginary polar vibration the perfect crystal would distort at 0 K, and these numbers are for the undistorted form.", "Charges from +1 to −1 were calculated, in a supercell of 60 atoms whose images lie 9.6 Å apart. There, at one mean-value k-point, away from Γ, VASP relaxed seven defect structures with PBEsol, and then, with r²SCAN, the best at each charge that the defect held. A relaxation stops, often at its first step in the second functional, once it is predicted to gain under 4 meV more in the first or 8 meV in the second, and that gain is counted. One that runs out of steps may have up to 50 meV left. The size correction (after Kumagai and Oba) uses a static permittivity taken as over 200. In our DFT code's perturbation theory with r²SCAN a polar vibration is imaginary, at 88i cm⁻¹, so the crystal has no static permittivity of its own, and that vibration is taken as real and very soft.", "VASP then ran HSE06 on two of the defect's structures and on the perfect cell, with the atoms held. Those are the states that were stable in r²SCAN or might become so, and the hybrid hasn't tested any other charge. The valence-band top is the perfect cell's highest level, moved by r²SCAN's step from its k-point to the true top, and the gap of 3.4 eV is HSE06's by our DFT code.", "As the Fermi level rises through the gap, the defect's charge goes from +1 to 0. (+1/0) is shallow: no deeper state of its electron was found, and a hydrogen-like model with a calculated band mass of 0.84 free-electron masses binds it by under 0.01 eV. No negative state was found to be stable in the gap.", "Counting from the valence-band top, the study from r²SCAN's energies, in the same gap, has (+1/0) shallow, under 0.01 eV from the conduction-band bottom by a hydrogen-like model.", "At a charge of +1, it has 6 O at 1.98 Å, where Ti had 6 O at 1.96 Å.", "In HSE06 some of the charge is in a band at a charge of 0, so that state is left out.", "Where Nb has a partly filled d or f shell, its levels are less sure, since its structures and spins are r²SCAN's, and a hybrid too can misplace such a shell. At a charge of −1 the extra electrons spread widely from each of the search's usual starting structures that settled in PBEsol, whose conduction band lies too low. So three distorted starting structures were relaxed again at a k-point where that band lies 0.09 eV higher. None gave a settled structure with those electrons localised in the gap. A DX centre isn't ruled out.", "These further numbers aren't settled. A state at a charge of 0 isn't counted, since some of the charge is in a band. If it is counted, then by HSE06's own states, at +1 and 0, (+1/0) lies 0.15 eV inside the conduction band. The energy of so spread an electron depends on the cell. At its one k-point, the perfect crystal's lowest empty level lies 0.37 eV above the conduction-band bottom, and the electron gains up to 0.18 eV by exchange with itself."]}, "run_times": {"this_property": ["Our DFT code, r²SCAN single point, 2 runs (10 atoms): 5 s (75 k-points) and 8 s (7×7×7 k-mesh) on 4 vCPUs (AMD EPYC).", "Our DFT code, HSE06 single point with band energies (10 atoms, 75 k-points, bands at 3 k-points): 20 s on 16 vCPUs (AMD EPYC).", "Our DFT code, r²SCAN single point with band energies (10 atoms, 6×6×6 k-mesh, bands at 4 k-points): 7 s on 4 vCPUs (AMD EPYC).", "Our DFT code, r²SCAN DFPT Γ-point phonons, permittivity and Born charges with their ground state (10 atoms, 5×5×5 k-mesh, further k-points of its own for the field's response): 16 s on 16 vCPUs (AMD EPYC).", "pydefect, finite-size charge corrections, 10 runs: 2 to 3 s each on 4 vCPUs (AMD EPYC), summing to 23 s.", "Its runs, timed or not, include those on the perfect crystal, and the semilocal search for the defect's structures."]}}